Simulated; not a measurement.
{"material": "amorphous SiO₂/largely crystalline HfO₂ with an oxide layer of 50% Ca and 50% Mg", "family": "dipole layers between amorphous silica and largely crystalline hafnia", "design": {"dopant": "Mg", "codopant": "Ca", "share": 50}, "added_cations_1e14_per_cm2": {"Ca": 3.63, "Mg": 3.63}, "method": "Learned potentials made this structure. NEP89 quenched the two films, and PET-MAD relaxed them, and then, with every mass set to 25 u, melted the middle of the stack at 5000 K, held it at 3200 K for 4.5 ps, cooled it to 1400 K in 9 ps and then to 100 K, and relaxed it. r²SCAN at 500 eV (PAW, Γ point, dipole correction) then relaxed it for up to 12 steps, towards 0.12 eV/Å. Atoms tagged 0 stayed where the potentials put them, and those tagged 2 moved as one body. The undoped stacks' and crystalline oxides' values were calculated beforehand in the DFT code, with the same PAW files. A threshold shift is the vacuum step of a blank, which is the same stack with a layer of HfO₂, less this stack's.", "check_against_measurements": "This method missed its check: for six elements, differences between mean shifts were 0.32 V off, where 0.25 was allowed and predicting no change gives 0.44. That supports a large change's direction, and not its size. The other quantities are unchecked. No measured shift was compared for Ca.", "limits": "There is no silicon channel, gate metal or fixed charge, and the layer was put at the interface by hand. The potentials have no explicit long-range electrostatics. PET-MAD's energies favour large dipoles more than r²SCAN's do, so it probably exaggerates differences between layers. The slab's free faces can set its gap. The melt's height is fixed by an assumed volume for each oxide, which the added thickness mostly repeats.", "note": "This is one small glass. Its step scatters from glass to glass by 0.6 to 1.2 V, depending on the layer, so only the mean of many is a prediction. A state's shares are as the DFT code divides it among the atoms, and another division would give other shares.", "zero_of_the_shifts": "The blank only adds HfO₂ to HfO₂, which should shift nothing, yet its vacuum step lies 0.26 ± 0.05 V from that of the stack with no layer, for an unknown cause. So the zero of these shifts is unsure by about that much, and those from the blank were mostly more negative than the measured ones.", "threshold_shift_of_all_cells_V": {"mean": -0.598, "standard_error": 0.076, "cells": 128, "mean_from_the_stack_with_no_layer": -0.333}, "r2SCAN": {"vacuum_step_hafnia_less_silica_eV": 0.205, "slab_gap_eV": 3.793, "highest_filled_state_shares": {"Si": 0.0, "O": 0.95, "Hf": 0.05, "Ca": 0.0, "Mg": 0.0}, "lowest_empty_state_shares": {"Si": 0.23, "O": 0.67, "Hf": 0.01, "Ca": 0.07, "Mg": 0.03}, "threshold_shift_V": -2.038, "largest_force_left_eV_per_angstrom": 0.1, "dopants": {"Ca": {"effective_coordination_number": 4.0, "oxygen_bond_angstrom": 2.294, "share_of_its_oxygens_on_Si": 0.83, "share_of_its_oxygens_on_Hf": 0.17}, "Mg": {"effective_coordination_number": 4.3, "oxygen_bond_angstrom": 2.045, "share_of_its_oxygens_on_Si": 0.81, "share_of_its_oxygens_on_Hf": 0.31}}, "Si_O_Si_bridges": 40, "oxygens_on_one_Si": 15, "O_O_bonds": 0}, "structure_from_the_learned_potentials": {"cell_angstrom": [10.5, 10.5, 29.0], "elements": "Si O O O O Si O Si O O O O O O O O Si O O O O Si Si O Si Si Si Si O O O O O O O O O Si O O O Si Si O O O Si O Si Si Si Si O O Si O O O O O O O Si Si O O Si Si O Si O O Hf O O O Hf O O Hf O Hf Hf Hf O O O Hf Hf Hf O O O O O O O O O O O Hf O Hf Hf O O O Hf Hf O Hf O Hf O O O O O Hf Hf O O O O O Hf O O O O Hf Hf O Hf O O O O O O O Hf Hf Ca O Ca Mg O Mg Mg O O O O Ca O Ca O Mg", "tags": "1111100110011010000000000111011101111111110010011001101101101011000000012121111111212112121212121221222211211111112122222122211122122111222212221111111111111111", "positions_angstrom": [[1.337, 9.828, 13.683], [6.068, 1.869, 12.474], [7.859, 9.668, 13.162], [0.889, 5.684, 12.687], [4.027, 0.096, 10.63], [8.188, 0.898, 7.105], [1.486, 5.811, 5.456], [2.732, 9.739, 11.166], [8.965, 5.663, 11.487], [5.612, 6.841, 7.452], [10.018, 4.666, 8.715], [5.477, 3.049, 10.152], [6.515, 4.438, 11.727], [2.063, 1.444, 8.076], [8.84, 9.27, 10.698], [3.98, 1.221, 6.127], [5.26, 0.381, 6.698], [0.76, 6.857, 7.771], [5.217, 0.581, 8.298], [10.128, 4.132, 6.209], [8.543, 2.496, 7.431], [6.962, 6.324, 8.251], [1.515, 7.2, 6.365], [6.756, 0.891, 6.293], [4.861, 9.972, 9.407], [0.013, 5.121, 11.472], [9.622, 2.18, 10.932], [9.086, 9.92, 12.214], [9.312, 0.175, 6.13], [3.921, 3.923, 14.434], [6.719, 6.961, 12.42], [3.035, 6.248, 15.729], [3.102, 7.544, 6.579], [2.569, 2.319, 16.29], [9.522, 1.008, 12.014], [3.147, 8.212, 11.389], [6.262, 9.413, 10.047], [4.042, 5.516, 14.617], [1.543, 10.203, 10.173], [10.368, 1.666, 9.587], [6.348, 5.556, 9.514], [6.628, 2.742, 11.3], [1.259, 4.335, 6.169], [4.125, 8.691, 8.714], [1.084, 5.686, 10.23], [7.865, 5.227, 7.385], [2.407, 1.551, 6.446], [10.467, 9.358, 12.931], [7.571, 5.636, 12.364], [0.943, 5.465, 8.592], [9.067, 4.085, 7.464], [7.775, 9.174, 9.468], [3.929, 5.148, 10.76], [0.387, 9.993, 7.995], [2.77, 0.926, 15.504], [10.446, 3.486, 11.445], [1.448, 0.438, 5.75], [8.075, 2.592, 10.619], [5.631, 5.768, 15.007], [7.754, 7.709, 8.684], [3.715, 6.31, 13.256], [8.077, 10.421, 8.45], [5.36, 4.677, 10.408], [7.059, 4.942, 15.248], [0.643, 8.482, 5.812], [5.111, 9.277, 6.373], [0.287, 9.986, 6.372], [4.492, 8.036, 7.257], [2.027, 2.975, 5.712], [0.948, 0.635, 8.996], [1.867, 4.512, 7.672], [6.816, 3.42, 15.74], [8.49, 9.768, 22.006], [7.274, 9.833, 15.998], [4.609, 9.761, 23.492], [6.079, 2.792, 19.711], [9.779, 1.011, 19.45], [5.531, 1.814, 17.494], [8.437, 1.069, 17.927], [2.344, 6.223, 18.138], [6.268, 4.658, 17.92], [5.011, 8.014, 19.376], [0.656, 1.006, 23.103], [2.407, 9.558, 18.218], [7.375, 1.019, 21.722], [8.829, 6.267, 19.827], [5.096, 8.757, 14.247], [5.907, 1.014, 23.116], [7.563, 6.242, 18.178], [3.247, 6.252, 22.012], [3.518, 9.531, 19.901], [1.8, 9.754, 23.53], [8.77, 4.415, 17.942], [4.61, 6.255, 23.493], [3.533, 6.268, 19.824], [1.802, 6.251, 23.53], [0.642, 9.957, 19.135], [7.055, 6.267, 23.544], [1.805, 2.752, 23.529], [0.832, 6.252, 19.6], [4.66, 4.511, 21.528], [0.658, 8.004, 23.107], [4.656, 1.009, 21.531], [0.657, 4.504, 23.106], [2.324, 2.96, 18.17], [3.691, 7.929, 17.807], [4.613, 2.763, 23.485], [2.387, 10.472, 12.57], [7.304, 2.873, 18.057], [10.205, 7.993, 19.338], [3.65, 4.512, 17.866], [4.812, 1.163, 19.332], [0.64, 2.563, 19.219], [10.153, 4.489, 19.341], [9.902, 1.018, 21.519], [3.513, 2.939, 19.893], [9.907, 8.012, 21.523], [4.66, 8.003, 21.534], [9.86, 9.767, 23.477], [5.906, 4.514, 23.118], [8.493, 6.267, 22.011], [1.162, 7.889, 17.729], [7.378, 8.015, 21.726], [7.056, 2.765, 23.538], [7.052, 9.765, 23.535], [8.727, 9.712, 19.869], [4.959, 4.586, 19.464], [5.941, 9.96, 19.156], [2.129, 1.004, 21.715], [9.861, 6.262, 23.485], [8.702, 2.781, 19.891], [8.491, 2.768, 22.007], [3.246, 9.755, 22.013], [8.892, 7.996, 17.849], [7.543, 9.584, 17.863], [7.907, 4.979, 13.804], [9.904, 4.516, 21.522], [2.133, 8.002, 21.722], [7.377, 4.521, 21.727], [2.129, 4.503, 21.716], [4.123, 1.243, 14.648], [9.863, 2.764, 23.479], [5.908, 8.011, 23.12], [3.245, 2.755, 22.008], [1.006, 6.559, 14.744], [3.029, 10.056, 16.334], [6.232, 0.296, 14.274], [2.599, 6.294, 11.639], [1.886, 8.512, 14.401], [3.632, 8.33, 15.486], [4.878, 7.765, 12.611], [6.099, 6.314, 19.765], [1.364, 0.624, 14.686], [2.982, 1.009, 18.453], [7.874, 6.07, 16.08], [3.818, 2.358, 12.778], [6.358, 7.865, 17.798], [7.131, 7.962, 14.761], [1.085, 4.612, 17.752], [4.781, 2.868, 15.945]]}, "structure_after_r2SCAN": {"cell_angstrom": [10.5, 10.5, 29.0], "elements": "Si O O O O Si O Si O O O O O O O O Si O O O O Si Si O Si Si Si Si O O O O O O O O O Si O O O Si Si O O O Si O Si Si Si Si O O Si O O O O O O O Si Si O O Si Si O Si O O Hf O O O Hf O O Hf O Hf Hf Hf O O O Hf Hf Hf O O O O O O O O O O O Hf O Hf Hf O O O Hf Hf O Hf O Hf O O O O O Hf Hf O O O O O Hf O O O O Hf Hf O Hf O O O O O O O Hf Hf Ca O Ca Mg O Mg Mg O O O O Ca O Ca O Mg", "tags": "1111100110011010000000000111011101111111110010011001101101101011000000012121111111212112121212121221222211211111112122222122211122122111222212221111111111111111", "positions_angstrom": [[1.382, 9.821, 13.693], [6.144, 1.885, 12.49], [7.906, 9.662, 13.166], [0.966, 5.694, 12.694], [4.033, 0.117, 10.617], [8.188, 0.898, 7.105], [1.486, 5.811, 5.456], [2.75, 9.748, 11.166], [9.034, 5.663, 11.46], [5.612, 6.841, 7.452], [10.018, 4.666, 8.715], [5.516, 3.057, 10.181], [6.553, 4.468, 11.728], [2.063, 1.444, 8.076], [8.856, 9.282, 10.693], [3.98, 1.221, 6.127], [5.26, 0.381, 6.698], [0.76, 6.857, 7.771], [5.217, 0.581, 8.298], [10.128, 4.132, 6.209], [8.543, 2.496, 7.431], [6.962, 6.324, 8.251], [1.515, 7.2, 6.365], [6.756, 0.891, 6.293], [4.861, 9.972, 9.407], [0.08, 5.124, 11.488], [9.662, 2.199, 10.942], [9.126, 9.927, 12.216], [9.312, 0.175, 6.13], [4.063, 3.939, 14.426], [6.806, 6.991, 12.38], [3.167, 6.274, 15.683], [3.102, 7.544, 6.579], [2.637, 2.347, 16.275], [9.55, 1.016, 12.007], [3.193, 8.229, 11.377], [6.263, 9.412, 10.04], [4.183, 5.535, 14.588], [1.561, 10.216, 10.17], [10.382, 1.682, 9.579], [6.378, 5.544, 9.508], [6.683, 2.769, 11.318], [1.259, 4.335, 6.169], [4.125, 8.691, 8.714], [1.121, 5.674, 10.22], [7.865, 5.227, 7.385], [2.407, 1.551, 6.446], [10.52, 9.372, 12.907], [7.643, 5.662, 12.342], [0.943, 5.465, 8.592], [9.067, 4.085, 7.464], [7.783, 9.173, 9.476], [3.947, 5.169, 10.697], [0.387, 9.993, 7.995], [2.836, 0.958, 15.484], [10.512, 3.486, 11.461], [1.448, 0.438, 5.75], [8.125, 2.641, 10.622], [5.766, 5.796, 15.002], [7.754, 7.709, 8.684], [3.876, 6.304, 13.206], [8.077, 10.421, 8.45], [5.388, 4.684, 10.415], [7.2, 4.973, 15.228], [0.643, 8.482, 5.812], [5.111, 9.277, 6.373], [0.287, 9.986, 6.372], [4.492, 8.036, 7.257], [2.027, 2.975, 5.712], [0.948, 0.635, 8.996], [1.867, 4.512, 7.672], [6.973, 3.452, 15.71], [8.744, 9.835, 21.988], [7.451, 9.898, 15.995], [4.863, 9.828, 23.474], [6.314, 2.841, 19.688], [10.002, 1.078, 19.436], [5.737, 1.86, 17.474], [8.651, 1.127, 17.913], [2.552, 6.281, 18.156], [6.486, 4.707, 17.894], [5.236, 8.07, 19.344], [0.909, 1.074, 23.084], [2.615, 9.624, 18.229], [7.628, 1.086, 21.704], [9.06, 6.33, 19.793], [5.178, 8.782, 14.284], [6.16, 1.081, 23.098], [7.776, 6.296, 18.156], [3.501, 6.319, 21.993], [3.759, 9.596, 19.88], [2.054, 9.821, 23.512], [8.994, 4.477, 17.907], [4.863, 6.323, 23.475], [3.776, 6.335, 19.804], [2.055, 6.318, 23.512], [0.86, 10.029, 19.124], [7.308, 6.335, 23.526], [2.058, 2.82, 23.511], [1.062, 6.318, 19.607], [4.913, 4.579, 21.51], [0.911, 8.072, 23.089], [4.909, 1.076, 21.512], [0.91, 4.571, 23.088], [2.534, 3.007, 18.167], [3.898, 7.992, 17.77], [4.866, 2.831, 23.467], [2.424, 10.467, 12.572], [7.527, 2.924, 18.044], [10.416, 8.057, 19.317], [3.862, 4.56, 17.842], [5.04, 1.214, 19.321], [0.86, 2.617, 19.2], [10.366, 4.553, 19.324], [10.156, 1.086, 21.501], [3.748, 2.992, 19.871], [10.16, 8.08, 21.505], [4.913, 8.071, 21.516], [10.113, 9.835, 23.459], [6.16, 4.581, 23.1], [8.746, 6.335, 21.993], [1.37, 7.946, 17.733], [7.631, 8.083, 21.708], [7.309, 2.832, 23.52], [7.306, 9.832, 23.517], [8.957, 9.77, 19.84], [5.184, 4.638, 19.442], [6.175, 10.009, 19.146], [2.382, 1.071, 21.696], [10.114, 6.329, 23.466], [8.934, 2.855, 19.864], [8.744, 2.836, 21.989], [3.499, 9.822, 21.995], [9.105, 8.052, 17.815], [7.763, 9.65, 17.856], [8.003, 4.988, 13.761], [10.158, 4.583, 21.504], [2.386, 8.07, 21.703], [7.631, 4.588, 21.709], [2.382, 4.571, 21.698], [4.197, 1.26, 14.637], [10.116, 2.831, 23.461], [6.162, 8.078, 23.102], [3.499, 2.823, 21.99], [1.074, 6.514, 14.824], [3.094, 10.09, 16.306], [6.333, 0.323, 14.315], [2.673, 6.317, 11.66], [1.922, 8.492, 14.399], [3.702, 8.349, 15.506], [4.991, 7.812, 12.635], [6.336, 6.372, 19.726], [1.425, 0.635, 14.676], [3.223, 1.064, 18.423], [8.042, 6.1, 16.032], [3.901, 2.36, 12.788], [6.57, 7.921, 17.754], [7.201, 8.002, 14.848], [1.297, 4.676, 17.754], [4.934, 2.903, 15.947]]}, "run_times": ["melt and quench of 2 cells with the learned potential PET-MAD, 64 runs (160 atoms): 2,110 to 10,808 s each on 4 vCPUs (AMD EPYC, Intel Xeon).", "r²SCAN relaxation, 128 runs (160 atoms): 82 to 822 s each on 16 vCPUs (AMD EPYC, Intel Xeon).", "HSE06 single point, 4 runs (160 atoms): 378 to 899 s each on 16 vCPUs (AMD EPYC, Intel Xeon)."]}